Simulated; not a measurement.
{"formula": "Hf2TiInN", "space_group": "P4/mmm", "property": "optical response and colour of a metal", "method": {"name": "r²SCAN", "program": "dft", "known_error": "In our tests on 21 metals, its reflectance near 633 nm missed the measured one by 4 percentage points in the median, but by 19 to 28 in copper, TiN and AuAl₂, and in an earlier test by 38 in VN."}, "notes": ["The spectrum is that of independent particles, without local fields or spin–orbit coupling. The free electrons' damping isn't calculated, but taken as 0.1 eV. The transitions between bands are smeared by 0.1 eV, and their lifetimes, which would smooth peaks and dips, are left out.", "A reflectance is a flat surface's at normal incidence, and the colour is that of its mirror reflection in daylight. They and ε are means over polarisations. The film is free-standing and has that mean ε, and the sunlight is AM1.5G. The sphere is far smaller than the wavelength, and a value for a range is a mean over photon energy. The dip is the lowest clear local minimum from 390 to 750 nm, and its place is only rough.", "These are the figures of the magnetic order that is given, and can change much with that order. The plasma energy and colour can be far off if the moments are false.", "The lowest plasmon is taken as the first energy at which ε₁ rises through zero with an ε₂ under 2, or under 5 if that zero is sharp. The strongest peak of energy loss can lie far higher. Over 8 eV ε₁ often grazes zero, so the plasmon can be many eV wide, and another zero could have counted. Its energy hasn't been tested against measurement.", "The remaining notes are on the crystal's structure and ground state.", "r²SCAN can give a metal moments that are too large, or that the real one lacks, and can choose the wrong order."], "values": {"unscreened_plasma_energy_of_free_electrons_eV": 1.84, "polarisation_of_plasmon_and_onset": "none, as they are those of the mean ε", "lowest_plasmon_eV": 16.4, "interband_onset_eV": null, "reflectance_percent": {"450 nm": 53, "550 nm": 48, "633 nm": 45, "650 nm": 47}, "permittivity_at_633_nm": {"ε1": 7.0, "ε2": 17}, "dip_in_reflectance": {"wavelength_nm": 610, "reflectance_percent": 44}, "interband_ε2": {"0.5 eV": 57, "0.75 eV": 44, "1 eV": 32, "1.25 eV": 22, "1.5 eV": 19, "2 eV": 16, "3 eV": 18, "5 eV": 9.4}, "colour_CIELAB": {"L*": 75, "a*": -2, "b*": -5, "C*": 6}, "sunlight_absorbed_by_an_opaque_piece_percent": 48, "daylight_through_a_10_nm_film_percent": 23, "width_of_hyperbolic_range_eV": 0.0, "absorption_of_a_small_sphere_in_water_um2_per_um3": {"400 to 700 nm": 11, "700 to 1350 nm": 5.6}, "mean_interband_ε2_from_800_to_2500_nm": 33}, "structure": {"cell": {"a": 4.513, "c": 4.092}, "sites": [["Hf", "2e", 0, 0.5, 0.5], ["Ti", "1a", 0, 0, 0], ["In", "1c", 0.5, 0.5, 0], ["N", "1b", 0, 0, 0.5]], "relaxed_in": "r²SCAN", "starting_structure": "a calculated one from the Alexandria database"}, "ground_state": {"method": "r²SCAN", "program": "dft", "energy_above_hull_meV_per_atom": 75, "magnetic_order": "antiferromagnetic"}, "notes_on_the_results": {"notes": ["The mean ε₁ first rises through zero at 0.21 eV, but with an ε₂ of 114 that is too damped to count as a plasmon. The lowest zero that is sharp, or has little loss, is the plasmon at 16.40 eV.", "Up to 8 eV, the mean ε₂ of the transitions between bands has local peaks of 22 at 2.6 eV and 7.6 at 6.6 eV. It is already over 1 at 0.3 eV, the lowest energy that is looked at, so no onset is given. A clear window, in which it stays under 1 just above the plasmon, is looked for only where the plasmon lies under 5 eV.", "At 633 nm, by axis, ε is 5.5 + 13i across c and 9.8 + 24i along c. Depending on the polarisation, it reflects 42% across c and 53% along c, a contrast of 11 points.", "Between 0.5 and 5 eV, a small sphere of it in water absorbs with its most prominent peak at 1.96 eV, where its cross-section for each volume is 9.4 μm² per μm³ and ε is 5.6 + 13i for the polarisation that absorbs most. By 5 eV that cross-section has risen further, to 57. The sphere's plasmon needs ε₁ near −3.5 and a small ε₂.", "From 5.48 eV to 6.59 eV, ε₁ is negative for one polarisation and positive for another, and that is the widest of several such stretches. But to count as hyperbolic it has to be larger in size than ε₂ in both, and no such range is 0.05 eV wide. Within that stretch it comes nearest at 5.76 eV, where ε is −1.5 + 5.5i across c and 1.7 + 5.9i along c."]}, "run_times": {"this_property": ["r²SCAN single point with independent-particle optics (10 atoms, 512 k-points, 163 bands, k·p interpolation between the k-points, spin-polarised): 2.4 min on 4 vCPUs (AMD EPYC)."]}}